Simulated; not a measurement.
{"formula": "MgCr2V2S8", "space_group": "Imm2", "property": "Bader charges", "method": {"name": "r²SCAN, with Bader's analysis of the density", "program": "our DFT code", "known_error": "In our tests on over 100 crystals, our DFT code's and VASP's mean charges of an element differed by 0.01 e in the median, and by about 0.3 e at most, in perchlorates, where our DFT code's match a calculation with all the electrons."}, "notes": ["Sites are numbered by element in the order of the structure's list, and are given only where an element's atoms differ by 0.05 e or more.", "A Bader charge is not an oxidation state: in a salt it's usually smaller, and in an alloy it also counts how the atoms share the space.", "Our own script averages the atoms' charges, and gives any maximum of the density on a bond between two like atoms of a non-metal or metalloid to those atoms.", "The remaining notes are on the crystal's structure and ground state.", "r²SCAN can choose the wrong magnetic order, or give one to a crystal that really has none."], "caution": "The crystal's structure or ground state is in some doubt; see the notes after the results.", "structure": {"cell": {"a": 6.93, "b": 7.131, "c": 9.887}, "sites": [["Mg", "2a", 0, 0, 0], ["Cr", "4d", 0, 0.2447, 0.3695], ["V", "4c", 0.217, 0, 0.6018], ["S", "4c", 0.2405, 0, 0.3719], ["S", "4c", 0.2734, 0, 0.853], ["S", "4d", 0, 0.2437, 0.6154], ["S", "4d", 0, 0.2818, 0.1286]], "relaxed_in": "r²SCAN", "starting_structure": "a calculated one from the Materials Project"}, "values": {"mean_charges_e": {"Mg": 1.67, "Cr": 1.41, "V": 1.61, "S": -0.96}, "charges_of_unlike_sites_e": {"S1": -0.84, "S2": -1.08, "S3": -0.84, "S4": -1.08}, "mean_basin_volumes_Å3": {"Mg": 6.1, "Cr": 9.7, "V": 9.1, "S": 25.1}}, "ground_state": {"method": "r²SCAN", "program": "our DFT code", "energy_above_hull_meV_per_atom": 45, "magnetic_order": "ferromagnetic"}, "notes_on_the_results": {"notes": ["The remaining notes are on the crystal's structure and ground state.", "Calculated moments can open a gap as narrow as this crystal's in one that is really a metal, as r²SCAN's do in TaSe₂, though a real gap may also be wider."]}, "run_times": {"this_property": ["Our DFT code, r²SCAN single point with Bader charges (13 atoms, 180 k-points, spin-polarised): 38 s on 16 vCPUs (AMD EPYC)."]}}